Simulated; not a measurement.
{"formula": "CdO", "space_group": "P3m1", "property": "effective masses", "method": {"name": "r²SCAN without spin–orbit coupling or phonons, as the bare bands' conductivity masses, averaged over each edge's carriers at 300 K", "program": "The DFT code and BoltzTraP2 26.3.1"}, "notes": ["A carrier's mass is the harmonic mean over directions.", "The distance to the next band is the least at one k-point, among the states within 0.1 eV of the edge.", "A density-of-states mass gives the effective density of states at 300 K, and can lie under the conductivity mass where a band isn't parabolic.", "The remaining notes are on the crystal's structure and ground state.", "The gap of an oxide of Zn, Cd, In or tetravalent Sn in r²SCAN is often half the real one."], "caution": "Some of these results are doubtful; see the notes after them.", "values": {"electron_mass_mₑ": 0.063, "electron_masses_by_direction_mₑ": {"in the ab plane": 0.058, "along c": 0.079}, "electron_density_of_states_mass_mₑ": 0.05, "effective_density_of_conduction_states_at_300_K_per_cm3": 2.8e+17, "conduction_bottom_at": "Γ", "distance_to_the_next_conduction_band_eV": 1.24, "hole_mass_mₑ": 2.1, "hole_masses_by_direction_mₑ": {"in the ab plane": 1.6, "along c": 4.6}, "hole_density_of_states_mass_mₑ": 2.8, "effective_density_of_valence_states_at_300_K_per_cm3": 1.2e+20, "valence_top_at": "Γ", "distance_to_the_next_valence_band_eV": 0.0}, "measured": ["Measured on CdO (Fm-3m): electron mass 0.2 m_e (300 K).", "Measured on CdO (Fm-3m): electron mass 0.3 m_e."], "structure": {"cell": {"a": 3.618, "c": 17.248}, "sites": [["Cd", "1a", 0, 0, 0], ["Cd", "1a", 0, 0, 0.3329], ["Cd", "1a", 0, 0, 0.6662], ["Cd", "1b", "1/3", "2/3", 0.1667], ["Cd", "1b", "1/3", "2/3", 0.4991], ["Cd", "1c", "2/3", "1/3", 0.8329], ["O", "1a", 0, 0, 0.2051], ["O", "1a", 0, 0, 0.5379], ["O", "1a", 0, 0, 0.8716], ["O", "1b", "1/3", "2/3", 0.0389], ["O", "1b", "1/3", "2/3", 0.3713], ["O", "1c", "2/3", "1/3", 0.7051]], "relaxed_in": "r²SCAN", "starting_structure": "a calculated one from the Alexandria database"}, "ground_state": {"method": "r²SCAN", "program": "dft", "energy_above_hull_meV_per_atom": 84, "magnetic_order": "none"}, "notes_on_the_results": {"notes": ["Two bands meet at the valence top.", "The gap of these bands, 0.12 eV, is well under HSE06's with spin–orbit coupling, 1.03, so a light band's mass is probably too light.", "The remaining notes are on the crystal's structure and ground state.", "The crystal lies 84 meV per atom above another structure of this formula, a measured one (COD 9006671) in space group Fm-3m."], "on_the_method": {"known_error": "These bands' gap is far from HSE06's, which our tests don't cover, and a light band's mass can then be off by a factor of two or more."}}, "run_times": {"this_property": ["r²SCAN single point with band energies, 3 runs (12 atoms, 144 k-points): from 20 s (bands at 38 k-points) to 23 s (bands at 65 k-points) on 4 vCPUs (AMD EPYC), summing to 64 s.", "r²SCAN single point with band energies, 3 runs (12 atoms, 144 k-points): from 12 s (bands at 81 k-points) to 24 s (bands at 320 k-points) on 16 vCPUs (AMD EPYC), summing to 54 s.", "BoltzTraP2, band interpolation and Boltzmann transport (12 atoms, 12 bands, 202 irreducible k-points): 12 s on 4 vCPUs (Intel Xeon).", "Together these used 19 vCPU-minutes."]}}